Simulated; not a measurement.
{"formula": "V4WRh", "space_group": "C2/m", "property": "optical response and colour of a metal", "method": {"name": "r²SCAN", "program": "dft", "known_error": "In our tests on 21 metals, its reflectance near 633 nm missed the measured one by 4 percentage points in the median, but by 19 to 28 in copper, TiN and AuAl₂, and in an earlier test by 38 in VN."}, "notes": ["The spectrum is that of independent particles, without local fields or spin–orbit coupling. The free electrons' damping isn't calculated, but taken as 0.1 eV. The transitions between bands are smeared by 0.1 eV, and their lifetimes, which would smooth peaks and dips, are left out.", "A reflectance is a flat surface's at normal incidence, and the colour is that of its mirror reflection in daylight. They and ε are means over polarisations. The film is free-standing and has that mean ε, and the sunlight is AM1.5G. The sphere is far smaller than the wavelength, and a value for a range is a mean over photon energy. The dip is the lowest clear local minimum from 390 to 750 nm, and its place is only rough.", "The lowest plasmon is taken as the first energy at which ε₁ rises through zero with an ε₂ under 2, or under 5 if that zero is sharp. The strongest peak of energy loss can lie far higher. Over 8 eV ε₁ often grazes zero, so the plasmon can be many eV wide, and another zero could have counted. Its energy hasn't been tested against measurement."], "structure": {"cell": {"a": 9.543, "b": 3.013, "c": 6.002, "beta": 108.38}, "sites": [["V", "4i", 0.3284, 0, 0.6658], ["V", "4i", 0.3318, 0, 0.1641], ["W", "2a", 0, 0, 0], ["Rh", "2c", 0, 0, 0.5]], "relaxed_in": "r²SCAN", "starting_structure": "a calculated one from the Alexandria database"}, "values": {"unscreened_plasma_energy_of_free_electrons_eV": 4.78, "least_unscreened_plasma_energy_over_polarisations_eV": 4.44, "polarisation_of_plasmon_and_onset": "in the direction in which the crystal conducts best", "lowest_plasmon_eV": 10.54, "interband_onset_eV": null, "reflectance_percent": {"450 nm": 57, "550 nm": 62, "633 nm": 63, "650 nm": 64}, "permittivity_at_633_nm": {"ε1": -3.6, "ε2": 33}, "dip_in_reflectance": {"wavelength_nm": 440, "reflectance_percent": 57}, "interband_ε2": {"0.5 eV": 89, "0.75 eV": 59, "1 eV": 56, "1.25 eV": 49, "1.5 eV": 44, "2 eV": 33, "3 eV": 24, "5 eV": 11}, "plasmonic_quality_−ε1/ε2_at_633_nm": 0.11, "colour_CIELAB": {"L*": 83, "a*": 0, "b*": 4, "C*": 4}, "sunlight_absorbed_by_an_opaque_piece_percent": 35, "daylight_through_a_10_nm_film_percent": 14, "width_of_hyperbolic_range_eV": 0.0, "absorption_of_a_small_sphere_in_water_um2_per_um3": {"400 to 700 nm": 9.6, "700 to 1350 nm": 3.1}, "mean_interband_ε2_from_800_to_2500_nm": 56}, "ground_state": {"method": "r²SCAN", "program": "dft", "energy_above_hull_meV_per_atom": 15, "magnetic_order": "none"}, "notes_on_the_results": {"notes": ["The free electrons' plasma energy is 4.78 eV (5.0 at 32° from c, 4.9 along b and 4.4 at 13° from a). The plasmon is given for light polarised in the direction in which the crystal conducts best. That polarisation's ε₁ first rises through zero at 2.36 eV, but with an ε₂ of 23 that is too damped to count as a plasmon. The lowest zero that is sharp, or has little loss, is the plasmon at 10.54 eV.", "For light polarised in the direction in which the crystal conducts best, the ε₂ of the transitions between bands is already over 1 at 0.3 eV, the lowest energy that is looked at, so no onset is given. A clear window, in which it stays under 1 just above the plasmon, is looked for only where the plasmon lies under 5 eV.", "At 633 nm, depending on the polarisation, the reflectance runs from 61 to 67%, a contrast of 6 points.", "The absorption of a small sphere of it in water has no strong, clear peak between 0.5 and 5 eV, but rises to 39 μm² per μm³ by 5 eV. The sphere's plasmon needs ε₁ near −3.5 and a small ε₂.", "From 2.34 eV to 3.39 eV, ε₁ is negative for one polarisation and positive for another, and that is the widest of several such stretches. But to count as hyperbolic it has to be larger in size than ε₂ in both, and no such range is 0.05 eV wide. Within that stretch it comes nearest at 2.88 eV, where ε is −2.8 + 23i along b and 2.8 + 25i at 35° from c."]}, "run_times": {"this_property": ["r²SCAN single point with independent-particle optics (6 atoms, 800 k-points, 100 bands, k·p interpolation between the k-points): 2.5 min on 4 vCPUs (AMD EPYC)."]}}